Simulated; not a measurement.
{"formula": "SrCaZn2As3", "space_group": "C2/m", "property": "relaxed structure and formation energy", "method": {"name": "r²SCAN", "program": "dft", "known_error": "On compounds other than oxides and halides in our tests, it missed measured formation enthalpies by 0.06 eV per atom and volumes by 1.6% on average. Its competing phases and elements may have used any of our builds. Put on one zero, their energies agreed within 0.13 meV per atom in nine of ten, but about one magnetic run in fifty ended in another state."}, "notes": ["A learned potential took the relaxation's first steps, and DFT finished it. No distortion of lower symmetry was looked for, except any that an order of spins or orbitals brings, so the crystal may be unstable against one.", "The hull is built from a list of measured and predicted phases of these elements, in the same method. Most of those were relaxed by a learned potential and then loosely by DFT, which in a few left the potential's cell as it was.", "A label such as Zn1 counts that element's sites, in the structure's order.", "Our list of phases has no other structure of this formula, so none was compared."], "caution": "Some of these results are doubtful; see the notes after them.", "values": {"formation_energy_eV_per_atom": -0.954, "energy_above_hull_meV_per_atom": 3, "cohesive_energy_eV_per_atom": 3.16, "band_gap_eV": 0.51, "gap_is_direct": false, "least_direct_gap_eV": 0.54, "density_g_per_cm3": 5.03, "volume_Å3_per_atom": 22.77, "magnetic_order": "none", "dimensions_of_bonding": 3, "is_polar": false, "nearest_neighbours_Å": {"Zn–As": 2.5, "As–As": 2.53, "Ca–As": 2.98, "Sr–As": 3.17}, "neighbours": {"Sr": "7 As (3 at 3.17, 2 at 3.21 and 2 at 3.29 Å) [1 more As at 3.93 Å]", "Ca": "6 As (1 at 2.98, 3 at 3.00 and 2 at 3.05 Å) [CaAs₆ octahedron]", "Zn1": "4 As (1 at 2.50, 2 at 2.52 and 1 at 2.70 Å) and 1 Zn at 2.88 Å [ZnAs₄ tetrahedron, angles 101 to 115°]", "Zn2": "4 As (1 at 2.53, 2 at 2.54 and 1 at 2.61 Å) [ZnAs₄ tetrahedron, angles 106 to 114°]", "As1": "4 Zn (1 at 2.50, 2 at 2.54 and 1 at 2.70 Å) and 3 Ca (1 at 2.98 and 2 at 3.00 Å)", "As2": "3 Zn (2 at 2.52 and 1 at 2.53 Å), 1 Ca at 3.00 Å and 3 Sr at 3.17 Å", "As3": "1 As at 2.53 Å, 1 Zn at 2.61 Å (As–As–Zn 117°), 2 Ca at 3.05 Å and 4 Sr (2 at 3.21 and 2 at 3.29 Å)"}, "shortest_distances_of_other_pairs_Å": {"Sr–Zn": 3.32, "Ca–Zn": 3.45, "Sr–Ca": 3.73}, "lowest_mixture_of_other_formulas": [{"formula": "SrCaZnAs2", "space_group": "Cmc2_1", "share_of_atoms": 0.408, "formation_energy_eV_per_atom": -1.187, "structure_is_by_analogy": true}, {"formula": "CaZn2As2", "space_group": "P-3m1", "share_of_atoms": 0.306, "formation_energy_eV_per_atom": -0.806, "structure_is_from": "the Materials Project"}, {"formula": "SrZn2As2", "space_group": "P-3m1", "share_of_atoms": 0.204, "formation_energy_eV_per_atom": -0.815, "structure_is_from": "the Materials Project"}, {"formula": "SrAs3", "space_group": "C2/m", "share_of_atoms": 0.082, "formation_energy_eV_per_atom": -0.731, "structure_is_from": "the Materials Project"}], "energy_above_that_mixture_meV_per_atom": 3}, "structure": {"cell": {"a": 15.886, "b": 4.252, "c": 11.813, "beta": 126.95}, "sites": [["Sr", "4i", 0.1065, 0, 0.449], ["Ca", "4i", 0.2332, 0, 0.8364], ["Zn", "4i", 0.0883, 0, 0.1475], ["Zn", "4i", 0.4571, 0, 0.1833], ["As", "4i", 0.1177, 0, 0.9623], ["As", "4i", 0.3488, 0, 0.7087], ["As", "4i", 0.4206, 0, 0.3712]], "relaxed_in": "r²SCAN", "before_relaxation": {"source": "a calculated one, made by putting other elements into a structure from the Materials Project or the Crystallography Open Database and relaxing it with the learned potential PET-OMat", "space_group": "C2/m", "cell": {"a": 15.994, "b": 4.297, "c": 11.954, "beta": 127.09}, "sites": [["Sr", "4i", 0.1052, 0, 0.4469], ["Ca", "4i", 0.2333, 0, 0.8364], ["Zn", "4i", 0.0887, 0, 0.1483], ["Zn", "4i", 0.4565, 0, 0.1836], ["As", "4i", 0.119, 0, 0.9631], ["As", "4i", 0.3473, 0, 0.7065], ["As", "4i", 0.4193, 0, 0.3713]]}}, "notes_on_the_results": {"notes": ["With a gap as narrow as this crystal's, r²SCAN can put the wrong valley lowest, as it does in Ge.", "Through its 7 As, Sr shares faces with 3 Sr and 1 Ca, edges with 4 Sr, 1 Ca and 3 Zn, and corners with 6 Ca and 7 Zn. Through its 6 As, Ca shares a face with 1 Sr, edges with 1 Sr, 4 Ca and 5 Zn, and corners with 6 Sr and 7 Zn. Through its 4 As, Zn1 shares edges with 1 Sr, 2 Ca and 3 Zn, and corners with 4 Sr, 4 Ca and 4 Zn (Zn–As–Zn 110 to 115°). Through its 4 As, Zn2 shares edges with 2 Sr, 3 Ca and 2 Zn, and corners with 3 Sr, 3 Ca and 4 Zn (Zn–As–Zn 110 to 114°).", "The formation energy is relative to fcc Sr (ferromagnetic in r²SCAN, unlike the real metal; the moments lower that metal by about 8 meV per Sr atom), fcc Ca, hcp Zn and black As (not its usual form).", "No moments survive from a start with parallel spins.", "The band gap is indirect, from a point near k = (0.34, 0, 0.24) to a point near k = (0.12, 0, 0.25). At their nearest, the two edges' k-points lie 0.10 Å⁻¹ apart. The least direct gap lies at a point near k = (0.27, 0, 0.22). Here k is in the reciprocal axes of the conventional cell.", "At its size, the gap in r²SCAN is typically 20 to 40% too narrow, by our tests, and can be under half the real one."]}, "run_times": {"relaxation_and_ground_state": ["The learned potential PET-MAD, first guess at the structure, which DFT may not use (14 atoms): 12 s on 4 vCPUs (AMD EPYC).", "r²SCAN single point (14 atoms, 36 k-points, spin-polarised): 20 s on 4 vCPUs (AMD EPYC).", "r²SCAN single point, 2 runs (14 atoms): 10 s (135 k-points) and 11 s (160 k-points) on 16 vCPUs (AMD EPYC).", "r²SCAN relaxation (14 atoms, 81 k-points, 6 steps): 14 s on 16 vCPUs (AMD EPYC).", "r²SCAN single point with band energies, 3 runs (14 atoms, 81 k-points): from 11 s (bands at 30 k-points) to 16 s (bands at 133 k-points) on 16 vCPUs (AMD EPYC), summing to 42 s.", "r²SCAN single point with band energies (14 atoms, 81 k-points, bands at 10 k-points): 18 s on 4 vCPUs (AMD EPYC).", "Together these used 24 vCPU-minutes."]}}